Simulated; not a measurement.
{"formula": "BaCoGe", "space_group": "C2/m", "property": "Bader charges", "method": {"name": "r²SCAN, with Bader's analysis of the density", "program": "our DFT code", "known_error": "In our tests on over 100 crystals, our DFT code's and VASP's mean charges of an element differed by 0.01 e in the median, and by about 0.3 e at most, in perchlorates, where our DFT code's match a calculation with all the electrons."}, "notes": ["A Bader charge is not an oxidation state: in a salt it's usually smaller, and in an alloy it also counts how the atoms share the space.", "Our own script averages the atoms' charges, and gives any maximum of the density on a bond between two like atoms of a non-metal or metalloid to those atoms.", "Electrons between the atoms, as in an electride, count as an atom's unless the density has a maximum there.", "The remaining notes are on the crystal's structure and ground state.", "r²SCAN puts the magnetic metals Cr, Fe and Co too low in energy beside many of their compounds, so one that has been made can seem unstable, most of all where that element is among its competing phases.", "r²SCAN can give a metal moments that are too large, or that the real one lacks, and can choose the wrong order."], "caution": "The crystal's structure or ground state is in some doubt; see the notes after the results.", "structure": {"cell": {"a": 12.675, "b": 4.242, "c": 5.978, "beta": 104.43}, "sites": [["Ba", "4i", 0.102, 0, 0.3109], ["Co", "4i", 0.2064, 0, 0.8929], ["Ge", "4i", 0.3672, 0, 0.1897]], "relaxed_in": "r²SCAN", "starting_structure": "a calculated one from the Alexandria database"}, "values": {"mean_charges_e": {"Ba": 1.24, "Co": -0.3, "Ge": -0.94}, "mean_basin_volumes_Å3": {"Ba": 29.2, "Co": 18.0, "Ge": 30.6}}, "ground_state": {"method": "r²SCAN", "program": "our DFT code", "energy_above_hull_meV_per_atom": 124, "magnetic_order": "antiferromagnetic"}, "notes_on_the_results": {"notes": ["The remaining notes are on the crystal's structure and ground state.", "A non-collinear magnetic order, of which none was calculated, is likely to be lower.", "In its magnetic order, a distortion strains the crystal by up to 0.3%, which is averaged out in the structure that is given."]}, "run_times": {"this_property": ["Our DFT code, r²SCAN single point with Bader charges (12 atoms, 384 k-points, spin-polarised): 2.7 min on 16 vCPUs (Intel Xeon)."]}}